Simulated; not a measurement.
{"material": "amorphous Ta₃₈Ga₃₇Ti₂₅ oxide", "family": "optical oxide films and glasses", "design": {"base": "Ti", "second": "Ta", "second_percent": 38, "third": "Ga", "third_percent": 37, "fourth": null, "fourth_percent": 0}, "nominal_atomic_percent": {"Ga": 12.31, "O": 66.72, "Ta": 12.65, "Ti": 8.32}, "method": "One cell of this glass, which learned potentials quenched from the melt and DFT then relaxed. One cell's values scatter about the glass's. Springs kept the hot anions from pairing. So fast a quench leaves more disorder than a real glass has, and the composition may really crystallise or unmix. VASP then calculated the cells in r²SCAN+rVV10 at one k-point, without spin. A learned potential proposes how the ions follow a strain or a field, and directions in which it slides are pinned. That can leave one cell's modulus a fifth too high. The moduli are Voigt's averages, an upper bound. Neighbours are counted within 1.32 times the cation's usual distance to its three nearest anions, and their means are over the cations. The mean bond length averages each kind of bond's median. The formation energy is from the elements' crystals and molecules, with no correction. The electrons' responses are plain r²SCAN's. The spectrum is of independent electrons on a finer mesh, with the empty bands raised by HSE06's shift. Tauc's line is fitted where α is 30,000 to 200,000 per cm, and no gap is given where it ends well below the cells' lowest transitions. The index is at 633 nm, from ε∞ in a finite field, with that spectrum's dispersion.", "check_against_measurements": {"summary": "Against measurements on dense films and bulk glasses of oxides and oxynitrides, this method's mean error, and its root-mean-square error in a change, were: density 1% low and 5% (45 cases); Young's modulus 18% low and 21% (29 cases); index 1% high and 3% (34 cases); dielectric constant κ 3% low and 37% (76 cases); Tauc gap 13% low and 23% (31 cases, and 1 with no value). Over amorphous materials of all sorts, they were 1% high and 2% for 50 bond lengths, and 1% high and 13% for 53 coordination numbers. No formation energy or thermal conductivity was compared.", "properties": {"density": {"bar": "met", "least_change_taken_as_resolved": "12%"}, "Young's modulus": {"bar": "missed, with an error in a change of 21% (23% among films), against a bar of 11% and 64% for predicting no change", "least_change_taken_as_resolved": "26%"}, "refractive index": {"bar": "missed, with an error in a change of 4.1% among films, against a bar of 3.5% and 19% for predicting no change", "least_change_taken_as_resolved": "7%"}, "dielectric constant κ": {"bar": "missed, with an error in a change of 37% (45% among films), against a bar of 15% and 90% for predicting no change", "least_change_taken_as_resolved": "57%"}, "Tauc gap": {"bar": "missed, with an error in a change of 23%, against a bar of 9% and 39% for predicting no change", "least_change_taken_as_resolved": "26%"}, "mean bond length": {"bar": "missed, with an error in a change of 2.7% among films, against a bar of 2% and 22% for predicting no change", "least_change_taken_as_resolved": "4%"}, "mean coordination number": {"bar": "missed, with an error in a change of 13% (15% among films), against a bar of 10% and 69% for predicting no change", "least_change_taken_as_resolved": "17%"}}}, "atoms_in_the_cell": {"Ga": 12, "O": 64, "Ta": 12, "Ti": 8}, "density_g_per_cm3": 5.953, "youngs_modulus_gpa": 93.462, "mean_coordination": 5.25, "mean_bond_length_angstrom": 1.932, "formation_energy_ev_per_atom": -2.761, "bulk_modulus_gpa": 73.315, "shear_modulus_gpa": 36.295, "failures": [], "structure_from_the_learned_potential": {"cubic_cell_side_angstrom": 10.769, "positions_angstrom": {"Ga": [[7.515, 6.018, 3.293], [7.251, 9.894, 4.634], [8.975, 3.044, 6.724], [10.321, 7.308, 0.071], [10.082, 0.506, 8.113], [10.235, 4.917, 4.679], [4.14, 1.816, 3.287], [4.231, 10.015, 5.152], [2.589, 3.456, 0.713], [8.54, 1.942, 3.897], [6.546, 0.692, 1.499], [2.469, 6.177, 5.578]], "O": [[1.896, 6.893, 7.279], [8.551, 0.249, 1.112], [3.078, 8.939, 9.009], [0.905, 6.309, 4.566], [9.828, 7.031, 7.893], [6.954, 10.144, 2.867], [7.338, 2.262, 2.509], [9.171, 6.394, 4.211], [8.67, 10.207, 7.549], [9.261, 3.136, 0.691], [4.205, 4.609, 0.682], [6.883, 4.669, 10.347], [5.956, 6.1, 8.283], [3.746, 5.788, 3.92], [7.67, 7.646, 6.802], [5.547, 8.789, 8.443], [10.259, 1.052, 9.807], [8.771, 3.456, 4.91], [4.446, 0.319, 9.748], [7.507, 2.063, 7.555], [5.823, 9.146, 5.592], [5.093, 0.941, 7.392], [0.783, 2.712, 1.231], [1.141, 2.681, 5.008], [2.89, 3.344, 2.554], [8.616, 4.956, 2.063], [0.278, 9.652, 7.977], [7.034, 2.174, 10.606], [2.81, 2.339, 10.142], [1.068, 7.438, 9.81], [2.697, 4.432, 6.188], [9.886, 5.506, 10.215], [7.543, 0.933, 5.105], [5.629, 3.499, 6.367], [4.902, 3.511, 3.958], [5.092, 7.306, 10.652], [10.43, 4.539, 6.479], [3.484, 5.559, 9.082], [4.886, 1.392, 1.707], [5.152, 3.307, 8.953], [2.489, 2.023, 7.515], [4.366, 6.635, 6.194], [1.542, 4.977, 0.342], [2.358, 0.951, 3.132], [9.492, 8.834, 2.582], [1.275, 8.614, 3.102], [0.208, 8.502, 5.733], [0.886, 4.481, 8.493], [6.503, 5.707, 4.826], [8.884, 8.364, 10.699], [8.428, 4.219, 8.192], [3.34, 9.289, 0.825], [8.813, 8.981, 4.975], [4.757, 1.003, 4.851], [6.298, 9.775, 0.434], [10.649, 6.529, 1.74], [10.426, 1.976, 7.111], [2.896, 9.526, 6.292], [10.142, 1.494, 3.081], [3.763, 9.549, 3.48], [0.782, 10.666, 1.269], [0.151, 4.174, 3.107], [7.181, 7.47, 2.245], [6.211, 4.87, 2.235]], "Ta": [[10.216, 1.136, 0.859], [10.514, 4.627, 1.259], [7.417, 3.694, 1.219], [10.475, 7.89, 3.951], [5.849, 7.601, 7.078], [4.682, 9.273, 10.197], [2.366, 9.895, 2.301], [1.914, 8.728, 7.63], [7.959, 8.954, 1.481], [9.347, 8.625, 6.861], [3.916, 1.839, 8.753], [5.146, 5.618, 9.969]], "Ti": [[1.77, 5.812, 9.399], [4.327, 4.673, 2.654], [5.03, 4.909, 5.355], [6.989, 3.095, 9.047], [9.897, 5.299, 8.313], [1.055, 2.384, 3.286], [1.402, 3.313, 6.771], [6.039, 1.757, 6.174]]}}, "structure_relaxed_by_dft": {"cubic_cell_side_angstrom": 10.719, "positions_angstrom": {"Ga": [[7.443, 6.007, 3.333], [7.238, 9.834, 4.579], [8.936, 3.064, 6.673], [10.284, 7.304, 0.09], [10.009, 0.532, 8.073], [10.168, 4.917, 4.652], [4.121, 1.816, 3.272], [4.215, 9.953, 5.117], [2.599, 3.437, 0.703], [8.492, 1.931, 3.864], [6.492, 0.719, 1.411], [2.445, 6.155, 5.556]], "O": [[1.846, 6.801, 7.293], [8.524, 0.233, 1.083], [3.074, 8.884, 8.913], [0.887, 6.297, 4.544], [9.812, 7.018, 7.916], [6.903, 10.133, 2.826], [7.254, 2.254, 2.512], [9.101, 6.402, 4.22], [8.591, 10.161, 7.555], [9.221, 3.121, 0.732], [4.206, 4.57, 0.691], [6.871, 4.618, 10.301], [5.954, 6.031, 8.205], [3.687, 5.79, 3.902], [7.68, 7.577, 6.718], [5.549, 8.711, 8.363], [10.21, 1.135, 9.747], [8.698, 3.473, 4.859], [4.41, 0.308, 9.713], [7.502, 2.031, 7.521], [5.815, 9.077, 5.544], [5.087, 0.889, 7.354], [0.801, 2.708, 1.23], [1.137, 2.703, 4.994], [2.863, 3.345, 2.567], [8.585, 4.967, 2.061], [0.268, 9.636, 7.984], [6.987, 2.125, 10.593], [2.76, 2.358, 10.036], [1.093, 7.431, 9.797], [2.739, 4.402, 6.163], [9.848, 5.484, 10.178], [7.528, 0.914, 5.091], [5.616, 3.46, 6.367], [4.871, 3.516, 3.971], [5.085, 7.239, 10.568], [10.366, 4.54, 6.451], [3.473, 5.462, 9.011], [4.813, 1.403, 1.662], [5.134, 3.265, 8.935], [2.471, 1.962, 7.429], [4.294, 6.63, 6.176], [1.54, 4.958, 0.319], [2.353, 0.94, 3.142], [9.441, 8.79, 2.553], [1.282, 8.625, 3.14], [0.246, 8.455, 5.777], [0.871, 4.426, 8.458], [6.422, 5.726, 4.897], [8.794, 8.288, 10.626], [8.372, 4.186, 8.17], [3.324, 9.183, 0.791], [8.844, 8.998, 4.953], [4.746, 1.0, 4.833], [6.261, 9.734, 0.39], [10.635, 6.523, 1.763], [10.39, 1.989, 7.056], [2.866, 9.444, 6.224], [10.098, 1.492, 3.052], [3.812, 9.501, 3.418], [0.812, 10.624, 1.234], [0.158, 4.164, 3.106], [7.105, 7.467, 2.286], [6.185, 4.882, 2.273]], "Ta": [[10.176, 1.143, 0.856], [10.496, 4.619, 1.261], [7.382, 3.699, 1.248], [10.424, 7.884, 3.948], [5.845, 7.533, 6.983], [4.656, 9.184, 10.104], [2.386, 9.849, 2.271], [1.858, 8.664, 7.562], [7.89, 8.921, 1.46], [9.308, 8.595, 6.864], [3.89, 1.799, 8.694], [5.141, 5.543, 9.88]], "Ti": [[1.767, 5.809, 9.307], [4.293, 4.687, 2.656], [4.956, 4.853, 5.388], [6.968, 3.025, 9.015], [9.837, 5.275, 8.294], [1.064, 2.379, 3.28], [1.401, 3.294, 6.763], [6.034, 1.718, 6.145]]}}, "run_times": ["melt and quench on the learned potential PET-MAD-S 1.6, 6 runs (96 to 97 atoms): 5,336 to 5,586 s each on 4 vCPUs (AMD EPYC).", "r²SCAN+rVV10 relaxation in VASP, 6 runs (96 to 97 atoms): 1,462 to 2,966 s each on 16 vCPUs (AMD EPYC, Intel Xeon).", "r²SCAN response to a field in VASP, 4 runs (96 to 97 atoms): 1,477 to 2,589 s each on 16 vCPUs (AMD EPYC, Intel Xeon).", "r²SCAN+rVV10 force constants in VASP, 4 runs (96 to 97 atoms): 1,020 to 2,153 s each on 16 vCPUs (AMD EPYC, Intel Xeon).", "r²SCAN+rVV10 elastic constants in VASP, 6 runs (96 to 97 atoms): 1,812 to 2,515 s each on 16 vCPUs (AMD EPYC, Intel Xeon).", "HSE06 levels in VASP, 4 runs (96 to 97 atoms): 228 to 449 s each on 16 vCPUs (AMD EPYC, Intel Xeon).", "r²SCAN optical spectrum in VASP, 4 runs (96 to 97 atoms): 672 to 1,589 s each on 16 vCPUs (AMD EPYC).", "r²SCAN response to a field in VASP (again, by damped steps, as the Born charges had missed their sum rule) (97 atoms): 1,890 s on 16 vCPUs (Intel Xeon)."]}